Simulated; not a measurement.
{"material": "amorphous Cu₅₆Y₂₁Si₁₅Al₈", "family": "amorphous metals", "design": {"base": "Cu", "second": "Si", "second_percent": 15, "third": "Al", "third_percent": 8, "fourth": "Y", "fourth_percent": 21}, "nominal_atomic_percent": {"Al": 8.0, "Cu": 56.0, "Si": 15.0, "Y": 21.0}, "method": "One cell of this glass, which learned potentials quenched from the melt and DFT then relaxed. One cell's values scatter about the glass's. So fast a quench leaves more disorder than a real glass has, and the composition may really crystallise or unmix. VASP then calculated the cells in r²SCAN at one k-point, without spin. A cell counts as relaxed if no force is over 0.15 eV/Å. For the moduli, our DFT code relaxed the atoms of this cell further, to a tolerance of 0.01 eV/Å, in r²SCAN at one k-point, at VASP's volume and with spin treated as in VASP. No atom moved by more than 0.04 Å. Our DFT code then relaxed the atoms again under each of six strains, at ±1%. A cell gives no moduli if an atom then moves by over 0.15 Å. One k-point is coarse for a metal, so a finer mesh could move the moduli either way. The moduli are Voigt's averages, an upper bound. Neighbours are counted within the mean of their solid-angle shells, and their means are over the atoms. The mean bond length averages each kind of bond's median. The formation energy is from the elements' crystals and molecules, whose runs had their own cutoff and k-meshes, with no correction.", "check_against_measurements": {"summary": "Against measurements on amorphous metals, this method's mean error, and its root-mean-square error in a change, were: density 3% high and 9% (31 cases); Young's modulus 9% low and 17% (58 cases, and 2 with no value). Over amorphous materials of all sorts, they were 1% high and 2% for 50 bond lengths, and 1% high and 13% for 53 coordination numbers. No formation energy or thermal conductivity was compared. Magnetisations were compared almost only for alloys rich in Fe, Co and Ni. The spins start parallel, so a dilute alloy can keep a moment here and really be no ferromagnet, as Co₄₅Y₅₅ did, with 0.12 T. Moduli for which DFT relaxed the atoms under strain, as here, weren't compared with measurements. In those that were, a learned potential proposed how the atoms shift, which relaxes them less fully, and so gives stiffer values. So this record's method is probably further below measured moduli, on average, than that comparison shows.", "properties": {"density": {"bar": "missed, with an error in a change of 9%, against a bar of 5.5% and 80% for predicting no change", "least_change_taken_as_resolved": "10%"}, "Young's modulus": {"bar": "unchecked", "least_change_taken_as_resolved": "22%"}}}, "atoms_in_the_cell": {"Al": 8, "Cu": 57, "Si": 15, "Y": 21}, "density_g_per_cm3": 6.285, "youngs_modulus_gpa": 76.746, "mean_coordination": 11.644, "mean_bond_length_angstrom": 2.789, "formation_energy_ev_per_atom": -0.296, "bulk_modulus_gpa": 100.512, "shear_modulus_gpa": 27.954, "failures": [], "structure_from_the_learned_potential": {"cubic_cell_side_angstrom": 11.773, "positions_angstrom": {"Al": [[2.018, 4.557, 6.9], [9.559, 1.616, 5.832], [2.765, 10.253, 8.04], [6.917, 6.683, 2.325], [10.209, 9.604, 9.76], [2.797, 7.652, 0.044], [7.775, 0.279, 4.117], [4.176, 3.448, 2.989]], "Cu": [[9.516, 4.09, 6.192], [9.455, 10.814, 5.472], [5.299, 3.54, 10.91], [3.822, 6.345, 6.053], [7.38, 6.71, 8.505], [4.825, 5.881, 3.782], [7.672, 10.665, 9.448], [0.959, 6.605, 1.083], [0.3, 1.35, 11.656], [1.865, 10.687, 5.559], [4.89, 1.03, 11.692], [11.583, 0.271, 5.507], [11.346, 7.405, 10.137], [7.435, 3.029, 5.513], [8.677, 2.644, 3.496], [9.756, 2.405, 8.276], [0.056, 4.791, 5.478], [3.677, 9.253, 10.117], [1.768, 3.443, 10.264], [4.651, 7.437, 1.739], [9.073, 8.325, 5.78], [8.922, 7.411, 0.753], [9.75, 3.104, 1.244], [8.911, 5.966, 10.281], [0.024, 2.554, 6.73], [8.956, 9.882, 0.089], [3.824, 0.579, 7.251], [11.054, 2.94, 4.273], [2.383, 2.508, 8.0], [5.794, 1.781, 4.067], [3.179, 5.141, 11.399], [3.439, 2.864, 0.663], [1.273, 6.797, 5.985], [10.079, 11.708, 7.805], [10.5, 5.528, 0.377], [4.939, 8.183, 4.961], [3.018, 5.575, 2.041], [5.128, 11.346, 9.481], [9.555, 7.579, 8.257], [5.349, 4.887, 1.341], [6.79, 8.863, 0.925], [4.839, 2.083, 8.859], [1.893, 11.051, 3.116], [7.892, 5.089, 0.669], [0.665, 5.86, 3.433], [11.171, 7.761, 4.472], [8.059, 8.278, 10.268], [8.575, 3.513, 10.785], [11.008, 3.421, 10.888], [6.831, 11.371, 11.661], [1.229, 0.374, 7.492], [6.228, 11.347, 2.348], [0.073, 11.381, 9.58], [7.069, 9.742, 5.324], [1.268, 9.318, 9.931], [4.147, 1.058, 2.373], [3.824, 4.314, 9.024]], "Si": [[10.964, 7.446, 2.101], [1.942, 0.9, 1.482], [8.618, 9.779, 7.513], [5.94, 9.43, 10.611], [10.223, 6.408, 6.191], [0.189, 1.948, 9.125], [11.663, 10.09, 4.065], [8.458, 11.642, 1.549], [6.614, 4.248, 3.588], [0.816, 5.499, 10.866], [2.613, 4.98, 4.399], [6.716, 1.506, 10.106], [2.901, 8.572, 6.24], [5.209, 5.893, 7.918], [5.852, 9.05, 3.079]], "Y": [[7.089, 6.283, 5.63], [6.933, 0.568, 7.202], [2.257, 8.148, 3.428], [4.712, 3.5, 6.176], [10.827, 0.769, 2.686], [11.686, 9.186, 7.051], [2.041, 1.904, 4.718], [9.505, 0.83, 10.738], [4.537, 11.033, 4.775], [0.823, 3.702, 1.597], [2.482, 6.929, 8.796], [8.894, 9.191, 3.072], [5.712, 6.55, 10.826], [7.33, 3.902, 8.414], [11.122, 4.94, 8.467], [6.902, 2.342, 1.291], [3.965, 10.259, 1.065], [5.619, 8.891, 7.752], [2.609, 0.619, 10.244], [0.186, 9.877, 0.725], [9.514, 5.304, 3.303]]}}, "structure_relaxed_by_dft": {"cubic_cell_side_angstrom": 11.741, "positions_angstrom": {"Al": [[2.048, 4.559, 6.951], [9.538, 1.545, 5.811], [2.747, 10.238, 7.932], [6.956, 6.692, 2.445], [10.137, 9.579, 9.647], [2.906, 7.66, 0.179], [7.726, 0.229, 4.117], [4.187, 3.466, 3.042]], "Cu": [[9.596, 4.049, 6.105], [9.422, 10.762, 5.421], [5.289, 3.635, 10.962], [3.816, 6.363, 6.11], [7.312, 6.807, 8.57], [4.839, 5.852, 3.845], [7.688, 10.493, 9.395], [1.022, 6.549, 1.013], [0.274, 1.399, 11.558], [1.829, 10.558, 5.446], [4.819, 1.095, 11.62], [11.567, 0.259, 5.386], [11.289, 7.363, 10.013], [7.457, 3.054, 5.558], [8.637, 2.572, 3.512], [9.723, 2.325, 8.201], [0.192, 4.646, 5.344], [3.556, 9.356, 10.17], [1.764, 3.439, 10.207], [4.701, 7.473, 1.923], [9.155, 8.255, 5.674], [8.875, 7.355, 0.819], [9.712, 3.013, 1.231], [8.928, 5.928, 10.234], [0.013, 2.519, 6.711], [9.023, 9.888, 0.128], [3.891, 0.582, 7.311], [11.001, 2.802, 4.218], [2.396, 2.466, 7.961], [5.788, 1.798, 4.13], [3.064, 5.187, 11.397], [3.436, 2.915, 0.709], [1.24, 6.73, 6.013], [9.828, 11.571, 7.793], [10.425, 5.465, 0.389], [4.939, 8.133, 4.903], [3.031, 5.554, 2.097], [5.163, 11.356, 9.487], [9.525, 7.503, 8.187], [5.354, 4.936, 1.437], [6.805, 8.89, 0.929], [4.769, 2.097, 8.995], [1.896, 11.097, 3.07], [7.816, 5.114, 0.688], [0.703, 5.81, 3.362], [11.212, 7.716, 4.371], [8.064, 8.24, 10.391], [8.45, 3.5, 10.822], [10.88, 3.431, 10.794], [6.784, 11.39, 11.56], [1.219, 0.355, 7.381], [6.158, 11.4, 2.333], [11.697, 11.443, 9.44], [7.073, 9.651, 5.294], [1.138, 9.378, 9.717], [4.083, 1.097, 2.423], [3.836, 4.356, 9.045]], "Si": [[10.956, 7.314, 2.016], [1.992, 0.866, 1.331], [8.444, 9.618, 7.36], [5.893, 9.421, 10.591], [10.337, 6.353, 6.092], [0.217, 2.0, 9.081], [11.63, 10.057, 3.982], [8.351, 11.625, 1.557], [6.61, 4.226, 3.638], [0.703, 5.431, 10.808], [2.636, 5.021, 4.46], [6.681, 1.676, 10.166], [2.883, 8.528, 6.224], [5.217, 5.93, 7.942], [5.939, 9.096, 3.11]], "Y": [[7.165, 6.277, 5.654], [6.908, 0.572, 7.228], [2.284, 8.107, 3.412], [4.73, 3.527, 6.228], [10.825, 0.69, 2.514], [11.614, 9.19, 6.999], [2.06, 1.939, 4.764], [9.423, 0.822, 10.664], [4.549, 11.014, 4.796], [0.804, 3.649, 1.564], [2.468, 6.966, 8.871], [8.929, 9.149, 3.032], [5.663, 6.562, 10.902], [7.374, 3.958, 8.386], [11.106, 4.901, 8.382], [6.821, 2.366, 1.343], [3.975, 10.282, 1.103], [5.521, 8.89, 7.732], [2.556, 0.538, 10.162], [0.303, 9.731, 0.654], [9.491, 5.239, 3.308]]}}, "run_times": ["tight r²SCAN relaxation in our DFT code, 6 runs (99 to 101 atoms): 29 to 90 s each on 16 vCPUs (AMD EPYC, Intel Xeon).", "r²SCAN relaxations in our DFT code at a strain of each sign, 20 runs (99 to 101 atoms): 44 to 165 s each on 16 vCPUs (AMD EPYC, Intel Xeon)."]}